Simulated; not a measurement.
{"formula": "GaAsO4", "space_group": "P3_121", "property": "point defect", "of": {"defect": "Cr on Ga's site"}, "method": {"name": "HSE06 supercell at one k-point, with the atoms held where r²SCAN left them after a search in PBEsol, and corrected for its size", "program": "VASP 6.6.1, with our DFT code for the band gap and the permittivities, and pydefect 0.10.1 for the correction", "known_error": "Twelve levels of V to Ni in five semiconductors, none an oxide or halide, lay 0.2 eV too near the valence band on average and up to 0.75."}, "notes": ["Charges from +3 to −3 were calculated, in a supercell of 72 atoms whose images lie 10.0 Å apart. There, at one mean-value k-point, away from Γ, VASP relaxed 41 defect structures with PBEsol, and then, with r²SCAN, the best at each charge that the defect held. A relaxation stops, often at its first step in the second functional, once it is predicted to gain under 4 meV more in the first or 8 meV in the second, and that gain is counted. One that runs out of steps may have up to 50 meV left. The size correction (after Kumagai and Oba) uses a static permittivity of 5.9 to 6.0 by axis.", "Where Cr has a partly filled d or f shell, its levels are less sure, since its structures and spins are r²SCAN's, and a hybrid too can misplace such a shell.", "Only the nearest neighbours are listed, so longer bonds may be left out.", "The remaining notes are on the crystal's structure and ground state.", "The gap in r²SCAN is typically 20 to 30% too narrow, by our tests."], "caution": "Some of these results are doubtful; see the notes after them.", "structure": {"cell": {"a": 4.999, "c": 11.439}, "sites": [["Ga", "3a", 0.451, 0, "1/3"], ["As", "3b", 0.4491, 0, "5/6"], ["O", "6c", 0.0801, 0.6825, 0.2836], ["O", "6c", 0.1014, 0.7044, 0.7949]], "relaxed_in": "r²SCAN", "starting_structure": "a measured one from the Crystallography Open Database"}, "values": {"host_band_gap_eV": 5.41, "stable_charges": [2, 1, 0, -1], "transition_levels": [{"charges": "+2/+1", "above_valence_band_eV": 0.48, "below_conduction_band_eV": 4.93}, {"charges": "+1/0", "above_valence_band_eV": 2.69, "below_conduction_band_eV": 2.71}, {"charges": "0/-1", "above_valence_band_eV": 5.1, "below_conduction_band_eV": 0.3}]}, "ground_state": {"method": "r²SCAN", "program": "our DFT code", "energy_above_hull_meV_per_atom": 0, "magnetic_order": "none"}, "notes_on_the_results": {"notes": ["VASP then ran HSE06 on seven of the defect's structures and on the perfect cell, with the atoms held. Those are the states that were stable in r²SCAN or might become so, and the hybrid hasn't tested any other charge. The valence-band top is the perfect cell's highest level, moved by r²SCAN's step from its k-point to the true top, and the gap of 5.4 eV is HSE06's by our DFT code.", "As the Fermi level rises through the gap, the defect's charge goes from +2 to +1, then 0, then −1. (+2/+1) lies 0.48 eV above the valence-band top and 4.93 eV below the conduction-band bottom. (+1/0) lies 2.69 eV above the valence-band top and 2.71 eV below the conduction-band bottom. (0/−1) lies 5.10 eV above the valence-band top and 0.30 eV below the conduction-band bottom.", "Counting from the valence-band top, the study from r²SCAN's energies, in the same gap, has (+3/+2) at 0.26 eV; (+2/+1) at 1.04 eV; (+1/0) at 3.06 eV; (0/−1) at 5.23 eV; (−1/−3) at 5.34 eV.", "At a charge of +2, with one unpaired electron and 90% of the atoms' spin on one Cr, it has 4 O at 1.71 Å, where Ga had 4 O at 1.83 Å. At a charge of +1, with two unpaired electrons and 95% of the atoms' spin on one Cr, it has 4 O at 1.77 Å, where Ga had 4 O at 1.83 Å. At a charge of 0, with three unpaired electrons and 97% of the atoms' spin on one Cr, it has 4 O at 1.86 Å, where Ga had 4 O at 1.83 Å. At a charge of −1, with four unpaired electrons and 96% of the atoms' spin on one Cr, it has 4 O at 1.93 to 2.00 Å, where Ga had 4 O at 1.83 Å, and lies 0.3 Å off the site.", "At a charge of +3, HSE06 leaves a force of 1.0 eV/Å, net of any in the perfect cell, on an atom of a localised state that misses being stable by 0.39 eV, so that state might gain up to some tenths of an eV by relaxing.", "HSE06 often makes so wide a gap too narrow, by a few tenths of an eV or, in the widest, by over 2 eV, so levels may lie further from one edge or both than is given, and one just inside the true gap may be missed."]}, "run_times": {"this_property": ["Our DFT code, r²SCAN single point (18 atoms, 50 k-points): 8 s on 4 vCPUs (AMD EPYC 9R45).", "Our DFT code, HSE06 single point (18 atoms, 36 k-points): 29 s on 16 vCPUs (AMD EPYC).", "Our DFT code, r²SCAN single point with band energies (18 atoms, 72 k-points, bands at 4 k-points): 12 s on 4 vCPUs (Intel Xeon 6975P-C).", "Our DFT code, r²SCAN DFPT Γ-point phonons, permittivity and Born charges with their ground state (18 atoms, 50 k-points, further k-points of its own for the field's response): 1.8 min on 4 vCPUs (Intel Xeon 6975P-C).", "pydefect, finite-size charge corrections, 49 runs: 2 to 4 s each on 4 vCPUs, summing to 1.9 min.", "Its runs, timed or not, include those on the perfect crystal, and the semilocal search for the defect's structures."]}}